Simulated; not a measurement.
{"formula": "La2CoIr4As3", "space_group": "P-4m2", "property": "Bader charges", "method": {"name": "r²SCAN, with Bader's analysis of the density", "program": "our DFT code", "known_error": "In our tests on over 100 crystals, our DFT code's and VASP's mean charges of an element differed by 0.01 e in the median, and by about 0.3 e at most, in perchlorates, where our DFT code's match a calculation with all the electrons."}, "notes": ["Sites are numbered by element in the order of the structure's list, and are given only where an element's atoms differ by 0.05 e or more.", "A Bader charge is not an oxidation state: in a salt it's usually smaller, and in an alloy it also counts how the atoms share the space.", "Our own script averages the atoms' charges, and gives any maximum of the density on a bond between two like atoms of a non-metal or metalloid to those atoms.", "Electrons between the atoms, as in an electride, count as an atom's unless the density has a maximum there.", "The values leave out spin–orbit coupling.", "The remaining notes are on the crystal's structure and ground state.", "r²SCAN puts the magnetic metals Cr, Fe and Co too low in energy beside many of their compounds, so one that has been made can seem unstable, most of all where that element is among its competing phases.", "r²SCAN can give a metal moments that are too large, or that the real one lacks, and can choose the wrong order."], "caution": "The crystal's structure or ground state is in some doubt; see the notes after the results.", "values": {"mean_charges_e": {"La": 1.61, "Co": 0.35, "Ir": -0.8, "As": -0.12}, "charges_of_unlike_sites_e": {"Ir1": -0.57, "Ir2": -0.57, "Ir3": -1.03, "As1": -0.16, "As2": -0.1}, "mean_basin_volumes_Å3": {"La": 19.8, "Co": 12.1, "Ir": 20.6, "As": 16.2}}, "structure": {"cell": {"a": 4.224, "c": 10.245}, "sites": [["La", "2g", 0, 0.5, 0.245], ["Co", "1a", 0, 0, 0], ["Ir", "1c", 0.5, 0.5, 0.5], ["Ir", "1d", 0, 0, 0.5], ["Ir", "2g", 0, 0.5, 0.876], ["As", "1b", 0.5, 0.5, 0], ["As", "2g", 0, 0.5, 0.6377]], "relaxed_in": "r²SCAN", "starting_structure": "a calculated one from the Alexandria database"}, "ground_state": {"method": "r²SCAN", "program": "our DFT code", "energy_above_hull_meV_per_atom": 34, "magnetic_order": "ferromagnetic", "kind_of_order_is_decided_in_this_method": false}, "notes_on_the_results": {"notes": ["The remaining notes are on the crystal's structure and ground state.", "The magnetic order is undecided, since the lowest states are too close to rank with confidence."]}, "run_times": {"this_property": ["Our DFT code, r²SCAN single point with Bader charges (10 atoms, 576 k-points, spin-polarised): 46 s on 16 vCPUs (AMD EPYC)."]}}